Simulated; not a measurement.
{"formula": "KAsSe2", "space_group": "Cc", "property": "relaxed structure and ground state", "method": {"name": "r²SCAN", "program": "dft", "in_general": "The crystal is relaxed with density functional theory in a plane-wave PAW code, using r²SCAN, a meta-GGA functional, with spin. DFT starts from a learned potential's guess (PET-MAD or PET-OMat) where that lies near the starting structure, and from the starting structure too where the guess goes far. A few collinear magnetic orders are tried wherever a moment survives, and the relaxation keeps the starting symmetry unless such an order lowers it. All this is at 0 K, for perfectly ordered crystals, without zero-point energy, spin–orbit coupling, a Hubbard U or long-range dispersion forces.", "caveats": ["It is sometimes given in P1, a subgroup of this structure's Cc."]}, "values": {"volume_Å3_per_atom": 32.0, "density_g_per_cm3": 3.53, "formation_energy_eV_per_atom": -0.726, "cohesive_energy_eV_per_atom": 2.92, "band_gap_eV": 1.86, "least_direct_gap_eV": 1.94, "magnetic_order": "none"}, "structure": {"cell": {"a": 7.845, "b": 10.757, "c": 12.768, "beta": 108.11}, "sites": [["K", "4a", 0, 0.0203, 0], ["K", "4a", 0.0614, 0.2784, 0.7602], ["As", "4a", 0.0108, 0.4254, 0.4412], ["As", "4a", 0.0695, 0.3475, 0.1733], ["Se", "4a", 0.3054, 0.4876, 0.2096], ["Se", "4a", 0.3469, 0.2218, -0.0003], ["Se", "4a", 0.3464, 0.0489, 0.7435], ["Se", "4a", 0.3864, 0.123, 0.4794]], "relaxed_in": "r²SCAN", "starting_structure": "a calculated one from the Materials Project", "before_relaxation": {"space_group": "Cc", "cell": {"a": 7.836, "b": 10.796, "c": 12.763, "beta": 107.81}, "sites": [["K", "4a", 0, 0.014, 0], ["K", "4a", 0.0596, 0.2744, 0.7615], ["As", "4a", 0.0119, 0.4261, 0.4442], ["As", "4a", 0.0746, 0.3511, 0.1783], ["Se", "4a", 0.3071, 0.4932, 0.2112], ["Se", "4a", 0.3431, 0.2189, 0.0012], ["Se", "4a", 0.3488, 0.0459, 0.7471], ["Se", "4a", 0.3921, 0.1241, 0.4842]]}}, "measured": ["Measured at an unlisted temperature: a = 7.750 Å, b = 10.576 Å, c = 12.627 Å and β = 107.87° (Sheldrick and Häusler, Zeitschrift für anorganische und allgemeine Chemie 561, 139, 1988; COD 1540955). The relaxed volume is 4.0% larger. In the measured cell, the relaxed fractional coordinates put every atom within 0.07 Å of its measured place."], "notes_on_the_results": {"notes": ["Relaxed KAsSe₂: space group Cc, 16 atoms in the primitive cell, 32.00 Å³ per atom, 3.53 g/cm³", "Neighbours: K1 has 7 Se at 3.43 to 3.93 Å and 2 As at 3.72 and 4.10 Å [1 more As at 4.34 Å]. K2 has 7 Se at 3.23 to 3.64 Å and 2 As at 3.91 and 4.03 Å [3 more As at 4.18 to 4.27 Å]. As1 has 3 Se (1 at 2.31, 1 at 2.45 and 1 at 2.47 Å) and 1 K at 3.72 Å. As2 has 3 Se (1 at 2.32 and 2 at 2.47 Å) and 3 K (1 at 3.91, 1 at 4.10 and 1 at 4.18 Å). Se1 and Se2 have 1 As at 2.31 to 2.32 Å and 4 K at 3.23 to 3.54 Å. Se3 and Se4 have 2 As at 2.45 to 2.47 Å (97 to 100° apart) and 3 K at 3.34 to 3.93 Å.", "Formation energy: −0.726 eV per atom, from bcc K (space group Im-3m), black As (space group Cmce, not its usual form) and trigonal Se (space group P3_121).", "Magnetism: no moments survive from a start with parallel spins.", "Band gap (r²SCAN): 1.86 eV, indirect, from a point near k = (0, 0.35, 0) to a point near k = (0.02, 1, −0.17). The least direct gap is 1.94 eV, at a point near k = (0.02, 1, −0.17). Here k is in the reciprocal axes of the conventional cell."]}, "run_times": {"this_calculation": ["The learned potential PET-MAD, first guess at the structure, which DFT may not use (16 atoms): 12 s on 4 vCPUs (Intel Xeon).", "r²SCAN single point (16 atoms, 24 k-points, spin-polarised): 21 s on 4 vCPUs (AMD EPYC).", "r²SCAN single point (16 atoms, 75 k-points): 10 s on 16 vCPUs (AMD EPYC).", "r²SCAN relaxation (16 atoms, 24 k-points, 7 steps): 27 s on 16 vCPUs (Intel Xeon).", "r²SCAN single point with band energies, 2 runs (16 atoms, 24 k-points): 13 s (bands at 36 k-points) and 29 s (bands at 37 k-points) on 16 vCPUs.", "r²SCAN single point with band energies (16 atoms, 24 k-points, bands at 13 k-points): 18 s on 4 vCPUs (AMD EPYC).", "Together these used 24 vCPU-minutes."]}}